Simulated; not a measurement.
{"material": "amorphous SiO₂/largely crystalline HfO₂ with an oxide layer of 75% Zr and 25% Pb", "family": "dipole layers between amorphous silica and largely crystalline hafnia", "design": {"dopant": "Zr", "codopant": "Pb", "share": 25}, "added_cations_1e14_per_cm2": {"Pb": 1.81, "Zr": 5.44}, "method": "Learned potentials made this structure. NEP89 quenched the two films, and PET-MAD relaxed them, and then, with every mass set to 25 u, melted the middle of the stack at 5000 K, held it at 3200 K for 4.5 ps, cooled it to 1400 K in 9 ps and then to 100 K, and relaxed it. r²SCAN at 500 eV (PAW, Γ point, dipole correction) then relaxed it for up to 12 steps, towards 0.12 eV/Å. Atoms tagged 0 stayed where the potentials put them, and those tagged 2 moved as one body. The undoped stacks' and crystalline oxides' values were calculated beforehand in the DFT code, with the same PAW files. A threshold shift is the vacuum step of a blank, which is the same stack with a layer of HfO₂, less this stack's.", "check_against_measurements": "This method missed its check: for six elements, differences between mean shifts were 0.32 V off, where 0.25 was allowed and predicting no change gives 0.44. That supports a large change's direction, and not its size. The other quantities are unchecked. No measured shift was compared for Pb. No measured shift was compared for Zr.", "limits": "There is no silicon channel, gate metal or fixed charge, and the layer was put at the interface by hand. The potentials have no explicit long-range electrostatics. PET-MAD's energies favour large dipoles more than r²SCAN's do, so it probably exaggerates differences between layers. The slab's free faces can set its gap. The melt's height is fixed by an assumed volume for each oxide, which the added thickness mostly repeats.", "note": "This is one small glass. Its step scatters from glass to glass by 0.6 to 1.2 V, depending on the layer, so only the mean of many is a prediction. A state's shares are as the DFT code divides it among the atoms, and another division would give other shares.", "zero_of_the_shifts": "The blank only adds HfO₂ to HfO₂, which should shift nothing, yet its vacuum step lies 0.26 ± 0.05 V from that of the stack with no layer, for an unknown cause. So the zero of these shifts is unsure by about that much, and those from the blank were mostly more negative than the measured ones. This layer's mean shift is negative from the blank and positive from the stack with no layer, so the calculation doesn't show which way it moves a threshold.", "threshold_shift_of_all_cells_V": {"mean": -0.246, "standard_error": 0.059, "cells": 128, "mean_from_the_stack_with_no_layer": 0.019}, "r2SCAN": {"vacuum_step_hafnia_less_silica_eV": -1.627, "slab_gap_eV": 3.993, "highest_filled_state_shares": {"O": 0.77, "Si": 0.02, "Hf": 0.0, "Zr": 0.03, "Pb": 0.18}, "lowest_empty_state_shares": {"O": 0.37, "Si": 0.0, "Hf": 0.36, "Zr": 0.22, "Pb": 0.04}, "threshold_shift_V": 0.034, "largest_force_left_eV_per_angstrom": 0.096, "dopants": {"Pb": {"effective_coordination_number": 2.93, "oxygen_bond_angstrom": 2.314, "share_of_its_oxygens_on_Si": 0.43, "share_of_its_oxygens_on_Hf": 0.29}, "Zr": {"effective_coordination_number": 5.52, "oxygen_bond_angstrom": 2.092, "share_of_its_oxygens_on_Si": 0.19, "share_of_its_oxygens_on_Hf": 0.7}}, "Si_O_Si_bridges": 44, "oxygens_on_one_Si": 8, "O_O_bonds": 0}, "structure_from_the_learned_potentials": {"cell_angstrom": [10.5, 10.5, 29.0], "elements": "O O O Si O Si O Si O O O Si Si O Si O Si O O Si O O O Si Si O O O Si Si O Si O Si O Si O Si O Si O O Si O Si O O O O Si O O O O O O O O O O Si O Si O Si O O O O O Si O O O O O Hf O Hf Hf Hf Hf O O O O Hf O O Hf O O Hf O O Hf O O Hf O O O Hf O O O O Hf O Hf Hf O O O Hf O Hf O Hf O Hf O O Hf O O O O O O O O O O Hf Hf O Hf O Hf O O Hf O Zr O O Pb Zr Zr Zr O O O Zr O O O Zr O O Pb O O O O", "tags": "0001011001011100000101101101110001101010100110110100101011000011010100011111211122112121222222122211211121212212221112121112222121121121221221121111111111111111111111", "positions_angstrom": [[5.747, 2.725, 7.503], [1.735, 3.892, 5.534], [0.318, 4.396, 7.681], [6.289, 3.014, 9.032], [6.294, 5.914, 7.363], [7.344, 2.186, 16.315], [1.173, 3.828, 10.102], [0.259, 4.372, 6.053], [9.318, 0.576, 5.273], [8.108, 5.592, 12.112], [5.131, 6.697, 5.267], [9.864, 8.674, 11.192], [0.563, 5.036, 9.149], [0.536, 1.966, 12.191], [8.843, 1.992, 5.933], [10.344, 5.91, 5.65], [7.461, 5.685, 8.465], [9.013, 8.357, 5.912], [1.593, 8.544, 7.637], [6.872, 8.047, 10.448], [6.5, 4.325, 5.312], [5.719, 8.91, 9.675], [9.129, 8.215, 16.315], [5.953, 2.95, 5.914], [1.634, 7.942, 9.131], [6.361, 7.622, 11.944], [3.918, 0.04, 8.499], [9.818, 5.644, 10.032], [9.628, 5.8, 11.663], [4.297, 8.963, 8.862], [9.634, 3.344, 5.443], [9.035, 6.769, 6.114], [1.346, 0.962, 8.305], [0.243, 3.336, 11.38], [8.933, 2.404, 16.758], [6.416, 5.857, 5.734], [0.408, 8.553, 9.963], [2.049, 9.017, 6.154], [7.121, 1.779, 9.761], [10.226, 0.905, 8.336], [7.06, 6.618, 9.71], [4.352, 7.884, 7.606], [3.193, 3.701, 6.262], [1.59, 6.306, 9.054], [6.802, 6.278, 12.75], [0.735, 9.336, 5.297], [3.067, 8.384, 9.782], [6.638, 2.383, 17.833], [9.304, 1.963, 7.502], [8.503, 1.74, 10.58], [8.743, 6.346, 7.687], [9.842, 10.011, 7.609], [2.731, 4.065, 12.535], [4.4, 3.028, 5.349], [8.32, 8.783, 10.619], [3.531, 5.275, 6.743], [5.1, 3.459, 9.968], [5.645, 5.134, 12.75], [7.236, 1.981, 5.598], [2.794, 10.474, 6.262], [9.833, 9.723, 6.009], [7.792, 6.409, 5.159], [9.954, 0.825, 12.762], [8.478, 1.152, 12.104], [3.943, 6.858, 6.37], [9.243, 3.174, 10.731], [7.516, 4.09, 8.782], [10.032, 7.307, 12.068], [2.828, 7.73, 5.556], [3.059, 2.506, 7.384], [2.815, 0.906, 7.614], [9.64, 0.836, 9.824], [9.14, 0.189, 19.959], [4.122, 0.066, 17.856], [0.057, 0.13, 17.877], [0.702, 5.431, 17.889], [0.388, 5.627, 23.41], [3.796, 8.123, 18.292], [9.37, 4.184, 18.101], [0.3, 1.379, 19.661], [2.138, 8.292, 22.306], [7.386, 5.628, 23.41], [9.408, 5.473, 19.768], [0.448, 8.097, 18.222], [7.388, 6.88, 21.827], [2.107, 0.289, 19.492], [9.137, 8.291, 22.309], [1.975, 0.286, 16.221], [7.385, 4.156, 22.023], [5.634, 3.04, 22.313], [0.386, 9.406, 22.023], [9.135, 4.48, 23.838], [7.388, 0.375, 23.416], [7.385, 1.629, 21.835], [7.4, 10.276, 18.185], [0.387, 0.374, 23.417], [5.641, 9.728, 23.838], [2.137, 4.478, 23.84], [2.169, 4.049, 18.621], [2.117, 2.747, 20.201], [7.389, 9.409, 22.019], [5.594, 8.061, 20.156], [7.507, 6.369, 19.814], [2.144, 5.446, 20.063], [5.632, 1.672, 23.789], [10.012, 0.867, 14.36], [2.135, 6.92, 23.778], [0.525, 6.749, 19.762], [5.636, 6.923, 23.78], [3.885, 5.628, 23.409], [5.64, 9.236, 18.453], [3.883, 4.154, 22.02], [9.135, 9.726, 23.841], [9.138, 1.67, 23.789], [2.125, 9.578, 17.756], [9.162, 7.98, 20.154], [7.464, 7.027, 16.258], [2.134, 1.668, 23.791], [0.258, 6.863, 16.361], [5.634, 4.482, 23.835], [3.895, 1.369, 19.622], [1.287, 3.035, 15.447], [5.594, 0.249, 19.924], [2.134, 3.037, 22.315], [0.386, 6.879, 21.825], [3.887, 6.88, 21.825], [2.139, 9.726, 23.836], [5.65, 8.219, 16.459], [9.139, 6.921, 23.782], [5.81, 5.545, 16.614], [2.145, 7.992, 20.254], [0.386, 1.628, 21.833], [3.73, 5.807, 14.889], [3.66, 5.479, 18.004], [9.135, 3.04, 22.314], [3.81, 6.761, 19.797], [3.884, 1.629, 21.833], [5.639, 8.292, 22.306], [5.536, 5.556, 19.863], [3.889, 0.375, 23.416], [3.891, 9.408, 22.022], [9.091, 2.742, 19.894], [9.114, 9.208, 18.468], [0.387, 4.154, 22.023], [0.333, 1.48, 16.07], [6.689, 0.884, 15.68], [7.418, 7.655, 18.277], [3.95, 5.031, 10.952], [4.027, 6.96, 16.5], [5.486, 4.554, 14.746], [5.518, 4.149, 18.396], [10.315, 9.85, 12.192], [0.064, 4.653, 12.353], [7.464, 4.697, 18.589], [7.342, 1.365, 19.632], [0.892, 5.896, 14.834], [0.572, 2.804, 18.131], [5.633, 2.806, 20.138], [2.22, 4.428, 14.334], [3.797, 2.873, 18.216], [6.994, 3.451, 15.368], [4.46, 0.887, 15.356], [7.004, 6.563, 14.341], [8.968, 5.64, 16.65], [2.171, 7.881, 16.353], [4.119, 3.183, 14.989]]}, "structure_after_r2SCAN": {"cell_angstrom": [10.5, 10.5, 29.0], "elements": "O O O Si O Si O Si O O O Si Si O Si O Si O O Si O O O Si Si O O O Si Si O Si O Si O Si O Si O Si O O Si O Si O O O O Si O O O O O O O O O O Si O Si O Si O O O O O Si O O O O O Hf O Hf Hf Hf Hf O O O O Hf O O Hf O O Hf O O Hf O O Hf O O O Hf O O O O Hf O Hf Hf O O O Hf O Hf O Hf O Hf O O Hf O O O O O O O O O O Hf Hf O Hf O Hf O O Hf O Zr O O Pb Zr Zr Zr O O O Zr O O O Zr O O Pb O O O O", "tags": "0001011001011100000101101101110001101010100110110100101011000011010100011111211122112121222222122211211121212212221112121112222121121121221221121111111111111111111111", "positions_angstrom": [[5.747, 2.725, 7.503], [1.735, 3.892, 5.534], [0.318, 4.396, 7.681], [6.278, 3.023, 9.027], [6.294, 5.914, 7.363], [7.058, 2.195, 16.233], [1.12, 3.824, 10.105], [0.259, 4.372, 6.053], [9.318, 0.576, 5.273], [8.027, 5.587, 12.106], [5.131, 6.697, 5.267], [9.833, 8.671, 11.178], [0.523, 5.037, 9.152], [0.453, 1.954, 12.208], [8.843, 1.992, 5.933], [10.344, 5.91, 5.65], [7.461, 5.685, 8.465], [9.013, 8.357, 5.912], [1.593, 8.544, 7.637], [6.853, 8.055, 10.421], [6.5, 4.325, 5.312], [5.713, 8.923, 9.648], [8.854, 8.233, 16.197], [5.953, 2.95, 5.914], [1.621, 7.945, 9.133], [6.312, 7.635, 11.903], [3.918, 0.04, 8.499], [9.759, 5.627, 10.023], [9.547, 5.789, 11.65], [4.286, 8.963, 8.854], [9.634, 3.344, 5.443], [9.035, 6.769, 6.114], [1.346, 0.962, 8.305], [0.196, 3.327, 11.387], [8.644, 2.402, 16.682], [6.416, 5.857, 5.734], [0.406, 8.57, 9.972], [2.049, 9.017, 6.154], [7.096, 1.769, 9.728], [10.226, 0.905, 8.336], [7.048, 6.62, 9.702], [4.352, 7.884, 7.606], [3.193, 3.701, 6.262], [1.549, 6.309, 9.069], [6.684, 6.26, 12.686], [0.735, 9.336, 5.297], [3.062, 8.375, 9.778], [6.342, 2.401, 17.74], [9.304, 1.963, 7.502], [8.47, 1.732, 10.552], [8.743, 6.346, 7.687], [9.842, 10.011, 7.609], [2.608, 4.028, 12.485], [4.4, 3.028, 5.349], [8.299, 8.79, 10.589], [3.531, 5.275, 6.743], [5.093, 3.472, 9.961], [5.511, 5.137, 12.64], [7.236, 1.981, 5.598], [2.794, 10.474, 6.262], [9.833, 9.723, 6.009], [7.792, 6.409, 5.159], [9.856, 0.812, 12.748], [8.396, 1.124, 12.059], [3.943, 6.858, 6.37], [9.198, 3.165, 10.734], [7.516, 4.09, 8.782], [9.971, 7.293, 12.04], [2.828, 7.73, 5.556], [3.059, 2.506, 7.384], [2.815, 0.906, 7.614], [9.634, 0.842, 9.819], [8.854, 0.195, 19.885], [3.83, 0.086, 17.795], [-0.218, 0.145, 17.812], [0.404, 5.445, 17.818], [0.088, 5.626, 23.316], [3.531, 8.132, 18.208], [9.063, 4.209, 18.026], [0.011, 1.388, 19.584], [1.839, 8.291, 22.212], [7.087, 5.627, 23.316], [9.097, 5.489, 19.682], [0.137, 8.104, 18.142], [7.088, 6.88, 21.733], [1.816, 0.299, 19.428], [8.837, 8.29, 22.215], [1.713, 0.304, 16.176], [7.085, 4.156, 21.929], [5.334, 3.04, 22.219], [0.086, 9.406, 21.929], [8.836, 4.479, 23.744], [7.088, 0.375, 23.322], [7.085, 1.629, 21.741], [7.115, 10.302, 18.107], [0.087, 0.374, 23.323], [5.342, 9.728, 23.744], [1.837, 4.477, 23.746], [1.877, 4.056, 18.515], [1.821, 2.76, 20.104], [7.09, 9.408, 21.925], [5.325, 8.051, 20.062], [7.187, 6.387, 19.724], [1.857, 5.45, 19.964], [5.332, 1.672, 23.695], [9.828, 0.866, 14.341], [1.835, 6.92, 23.684], [0.226, 6.746, 19.672], [5.337, 6.922, 23.686], [3.586, 5.627, 23.315], [5.353, 9.261, 18.373], [3.584, 4.154, 21.926], [8.835, 9.726, 23.747], [8.838, 1.67, 23.695], [1.842, 9.584, 17.696], [8.86, 7.991, 20.072], [7.197, 7.066, 16.184], [1.834, 1.667, 23.697], [-0.019, 6.876, 16.284], [5.334, 4.481, 23.741], [3.61, 1.382, 19.535], [1.09, 3.07, 15.441], [5.306, 0.251, 19.846], [1.835, 3.037, 22.221], [0.087, 6.879, 21.731], [3.587, 6.88, 21.731], [1.839, 9.725, 23.742], [5.367, 8.242, 16.359], [8.839, 6.92, 23.688], [5.535, 5.574, 16.528], [1.846, 8.0, 20.149], [0.087, 1.627, 21.739], [3.506, 5.858, 14.751], [3.356, 5.496, 17.885], [8.835, 3.039, 22.22], [3.511, 6.762, 19.698], [3.584, 1.628, 21.739], [5.34, 8.291, 22.212], [5.222, 5.555, 19.759], [3.589, 0.374, 23.322], [3.592, 9.407, 21.928], [8.786, 2.75, 19.81], [8.823, 9.234, 18.402], [0.087, 4.154, 21.929], [0.096, 1.526, 16.053], [6.393, 0.9, 15.594], [7.139, 7.683, 18.191], [3.833, 4.987, 10.897], [3.745, 6.992, 16.388], [5.267, 4.603, 14.656], [5.221, 4.167, 18.281], [10.258, 9.839, 12.199], [-0.017, 4.647, 12.356], [7.161, 4.721, 18.496], [7.044, 1.382, 19.547], [0.677, 5.879, 14.808], [0.27, 2.816, 18.056], [5.337, 2.81, 20.043], [2.013, 4.427, 14.264], [3.507, 2.884, 18.128], [6.742, 3.468, 15.278], [4.168, 0.946, 15.257], [6.798, 6.533, 14.28], [8.685, 5.667, 16.581], [1.885, 7.903, 16.29], [3.875, 3.26, 14.987]]}, "run_times": ["melt and quench of 2 cells with the learned potential PET-MAD, 64 runs (166 atoms): 2,293 to 5,320 s each on 4 vCPUs (AMD EPYC, Intel Xeon).", "r²SCAN relaxation, 128 runs (166 atoms): 128 to 1,080 s each on 16 vCPUs (AMD EPYC, Intel Xeon).", "HSE06 single point, 4 runs (166 atoms): 468 to 737 s each on 16 vCPUs (AMD EPYC, Intel Xeon)."]}